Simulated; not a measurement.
{"formula": "TaNi9Ga2", "space_group": "P4/mmm", "property": "electric field gradients and quadrupole couplings", "method": {"name": "r²SCAN", "program": "our DFT code", "known_error": "In our tests on 74 crystals, none a known magnet or with a U, 83 quadrupole couplings lay typically 10% from the measured ones, but small ones can be far off, and in four salts with nearly degenerate d orbitals Fe's Mössbauer splittings were mostly 1.6 to 3 times too large."}, "notes": ["The gradients are for atoms at rest. Vzz is the tensor's principal value of largest size. A coupling is the size of eQVzz/h, for the isotope's tabulated quadrupole moment Q (Stone, IAEA, INDC(NDS)-0833, 2021). A site's number counts its element's sites in the structure's order.", "Spin–orbit coupling is left out, which can move the gradients at and beside Ta. In our tests it moved some heavy elements' by next to nothing, and Bi's in Bi₂Se₃ by over half.", "The gradient at Ni1, Ni2, Ni3 and Ni4 is less sure than the known error says. In our repeats of gradients over 0.3 × 10²¹ V/m² that passed our other checks, our DFT code's and VASP's sizes differed by over a quarter at 17 of 48 sites of Ni and 12 of 44 of Ir, against 4% of all others.", "The gradients are those of the magnetic state, whose order, uneven filling of the orbitals or slight distortion can give a site a gradient or an asymmetry that the structure's symmetry forbids. Where it makes a site's atoms differ, the largest is given. An NQR line leaves out the hyperfine field of that order, which would split it."], "caution": "Some of these results are doubtful; see the notes after them.", "structure": {"cell": {"a": 3.586, "c": 10.597}, "sites": [["Ta", "1a", 0, 0, 0], ["Ni", "1c", 0.5, 0.5, 0], ["Ni", "2e", 0, 0.5, 0.5], ["Ni", "2h", 0.5, 0.5, 0.3363], ["Ni", "4i", 0, 0.5, 0.1707], ["Ga", "2g", 0, 0, 0.3383]], "relaxed_in": "r²SCAN", "starting_structure": "a calculated one, made by putting other elements into a structure from the Materials Project or the Crystallography Open Database and relaxing it with the learned potential PET-OMat"}, "values": {"sites": {"Ta": {"Vzz_1e21_V_per_m2": 3.32, "asymmetry": 0.0, "isotope": "181Ta", "quadrupole_coupling_size_MHz": 255, "highest_NQR_line_MHz": 54.6}, "Ni1": {"Vzz_1e21_V_per_m2": -3.99, "asymmetry": 0.0, "isotope": "61Ni", "quadrupole_coupling_size_MHz": 15.6, "highest_NQR_line_MHz": 7.82}, "Ni2": {"Vzz_1e21_V_per_m2": -2.58, "asymmetry": 0.26, "isotope": "61Ni", "quadrupole_coupling_size_MHz": 10.1, "highest_NQR_line_MHz": 5.1}, "Ni3": {"Vzz_1e21_V_per_m2": -2.44, "asymmetry": 0.0, "isotope": "61Ni", "quadrupole_coupling_size_MHz": 9.57, "highest_NQR_line_MHz": 4.79}, "Ni4": {"Vzz_1e21_V_per_m2": -3.19, "asymmetry": 0.04, "isotope": "61Ni", "quadrupole_coupling_size_MHz": 12.5, "highest_NQR_line_MHz": 6.24}, "Ga": {"Vzz_1e21_V_per_m2": 0.33, "asymmetry": 0.0, "Vzz_axis": "along c", "isotope": "69Ga", "quadrupole_coupling_size_MHz": 1.36, "highest_NQR_line_MHz": 0.682}}}, "ground_state": {"method": "r²SCAN", "program": "our DFT code", "energy_above_hull_meV_per_atom": 0, "magnetic_order": "ferromagnetic", "kind_of_order_is_decided_in_this_method": false}, "notes_on_the_results": {"notes": ["By Löwdin's projections, Ga's p orbital along the axis of Vzz holds 0.88 electrons, and the two across it 0.88 each on average. These counts move charge from anions to cations, so they compare only between sites with like neighbours, and to about 0.03 electron. In our tests an imbalance of under 0.2 electron followed the gradient poorly.", "At Ta, Ni1, Ni2, Ni3 and Ni4, a coarser mesh of k-points may change the gradient by up to a quarter, or by 0.04 × 10²¹ V/m² where it is small.", "The remaining notes are on the crystal's structure and ground state.", "The magnetic order is undecided, since the lowest states are too close to rank with confidence. DFT often gives a metal weak moments that the real one lacks, so this one's may not be real."]}, "run_times": {"this_property": ["Our DFT code, r²SCAN single point with electric field gradients, 2 runs (12 atoms, spin-polarised): 45 s (726 k-points) and 64 s (1,296 k-points) on 16 vCPUs (AMD EPYC).", "Our DFT code, r²SCAN single point (12 atoms, 784 k-points, spin-polarised): 51 s on 16 vCPUs (AMD EPYC).", "Together these used 43 vCPU-minutes."]}}